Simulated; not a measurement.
{"material": "amorphous Ge₉In₇Te₇₂S₁₂", "family": "selector and phase-change alloys", "design": {"base": "Te", "second": "S", "second_percent": 12, "third": "In", "third_percent": 7, "fourth": "Ge", "fourth_percent": 9}, "nominal_atomic_percent": {"Ge": 9.0, "In": 7.0, "S": 12.0, "Te": 72.0}, "method": "One cell of this glass, which learned potentials quenched from the melt and DFT then relaxed. One cell's values scatter about the glass's. The melts were cooled under a load, which was chosen to bring six trial glasses near their measured densities. So fast a quench leaves more disorder than a real glass has, and the composition may really crystallise or unmix. VASP then calculated the cells in r²SCAN+rVV10 at one k-point, without spin. A cell counts as relaxed if no force is over 0.15 eV/Å. A learned potential proposes how the ions follow a strain or a field, and directions in which it slides are pinned. That can leave one cell's modulus a fifth too high. The moduli are Voigt's averages, an upper bound. Neighbours are counted within 0.4 Å of the sum of their covalent radii but not across four-membered rings, and their means are over the atoms. The mean bond length averages each kind of bond's median. The formation energy is from the elements' crystals and molecules, whose runs had their own cutoff and k-meshes, with no correction. The electrons' responses are plain r²SCAN's. The spectrum is of independent electrons on a finer mesh, with the empty bands raised by HSE06's shift. Tauc's line is fitted where α is 100,000 to 400,000 per cm. The index is at 1550 nm, from that spectrum alone. The index leaves out the defects' absorption, below the Tauc gap or under 0.25 eV in r²SCAN. A nearly gapless cell's index can be a fifth from the others'.", "check_against_measurements": {"summary": "Against measurements on chalcogenide films and glasses, this method's mean error, and its root-mean-square error in a change, were: density 3% low and 4% (32 cases, and 1 with no value); Young's modulus 14% low and 20% (32 cases); index 7% high and 11% (18 cases); dielectric constant κ 4% high and 24% (8 cases, and 2 with no value); Tauc gap 22% low and 29% (27 cases). Over amorphous materials of all sorts, they were 1% high and 2% for 50 bond lengths, and 1% high and 13% for 53 coordination numbers. Between like materials the Tauc gap did no better than predicting no change. There were too few cases to judge dielectric constant κ. No formation energy or thermal conductivity was compared.", "properties": {"density": {"bar": "met", "least_change_taken_as_resolved": "10%"}, "Young's modulus": {"bar": "missed, with an error in a change of 20%, against a bar of 13% and 44% for predicting no change", "least_change_taken_as_resolved": "22%"}, "refractive index": {"bar": "missed, with an error in a change of 11%, against a bar of 3.5% and 22% for predicting no change", "least_change_taken_as_resolved": "13%"}, "mean bond length": {"bar": "missed, with an error in a change of 2.7% among films, against a bar of 2% and 22% for predicting no change", "least_change_taken_as_resolved": "4%"}, "mean coordination number": {"bar": "missed, with an error in a change of 13% (15% among films), against a bar of 10% and 69% for predicting no change", "least_change_taken_as_resolved": "17%"}}, "failed": {"Tauc gap, between like materials": "an error in a change of 29%, against a bar of 9% and 24% for predicting no change"}}, "atoms_in_the_cell": {"Ge": 9, "In": 6, "S": 12, "Te": 71}, "density_g_per_cm3": 5.318, "youngs_modulus_gpa": 16.887, "mean_coordination": 2.592, "mean_bond_length_angstrom": 2.724, "formation_energy_ev_per_atom": -0.022, "bulk_modulus_gpa": 15.324, "shear_modulus_gpa": 6.414, "failures": [], "structure_from_the_learned_potential": {"cubic_cell_side_angstrom": 14.829, "positions_angstrom": {"Ge": [[10.018, 8.642, 6.152], [13.541, 2.211, 11.908], [7.685, 7.421, 7.695], [5.208, 10.738, 13.275], [5.887, 5.543, 9.137], [12.107, 7.501, 13.061], [5.683, 2.676, 13.662], [2.237, 12.349, 14.219], [2.462, 3.919, 5.346]], "In": [[12.532, 5.431, 10.199], [6.847, 2.171, 10.846], [6.06, 13.926, 0.606], [14.166, 2.647, 7.767], [8.26, 12.871, 12.12], [1.573, 5.434, 8.875]], "S": [[5.015, 1.185, 12.178], [2.915, 5.493, 6.796], [5.57, 6.868, 7.353], [14.037, 5.099, 8.153], [13.838, 6.538, 12.016], [11.82, 3.158, 10.837], [5.874, 12.938, 13.082], [6.918, 4.13, 12.477], [8.162, 9.548, 7.372], [2.989, 10.662, 12.935], [7.941, 6.359, 9.668], [9.071, 6.511, 6.242]], "Te": [[3.684, 6.452, 2.404], [14.677, 11.724, 0.111], [5.809, 3.054, 8.438], [12.139, 7.079, 0.833], [0.762, 7.734, 4.908], [0.907, 4.945, 3.413], [11.852, 1.973, 1.661], [4.749, 3.313, 4.17], [0.503, 1.506, 10.117], [2.555, 7.771, 10.084], [3.726, 12.541, 1.536], [9.036, 14.62, 3.566], [12.636, 14.805, 12.879], [10.067, 3.355, 7.836], [9.984, 11.691, 8.694], [11.529, 13.875, 9.29], [3.698, 8.677, 4.049], [3.254, 7.376, 14.659], [10.83, 4.756, 14.788], [13.498, 8.73, 8.409], [10.024, 10.273, 0.002], [2.515, 11.636, 8.247], [7.981, 3.027, 6.028], [6.82, 5.544, 0.861], [1.877, 14.452, 12.81], [5.76, 11.908, 4.962], [11.131, 7.706, 9.335], [9.897, 6.181, 12.535], [11.971, 11.986, 5.38], [4.45, 10.229, 6.967], [3.964, 0.852, 3.321], [14.583, 1.69, 0.91], [13.849, 13.009, 8.1], [6.589, 8.89, 3.892], [0.131, 12.577, 10.723], [7.594, 5.929, 3.515], [11.778, 1.523, 6.762], [11.591, 5.458, 4.34], [9.443, 13.002, 6.115], [1.557, 11.877, 3.941], [9.586, 8.624, 3.395], [1.532, 1.715, 6.295], [7.182, 1.646, 0.682], [14.546, 9.808, 10.995], [0.413, 10.38, 6.007], [3.529, 3.696, 14.743], [5.088, 14.343, 6.087], [12.088, 10.089, 12.655], [7.673, 12.496, 2.466], [2.969, 1.063, 0.552], [9.083, 0.533, 11.016], [4.348, 6.002, 11.238], [0.492, 7.355, 0.125], [11.194, 10.753, 2.632], [9.223, 3.51, 3.525], [10.501, 1.324, 14.011], [0.186, 14.253, 4.053], [6.522, 12.407, 9.342], [12.8, 7.913, 5.452], [7.241, 14.679, 7.819], [5.984, 9.637, 11.024], [13.487, 3.491, 4.603], [14.618, 3.649, 13.859], [0.44, 9.607, 1.796], [5.969, 9.799, 0.832], [8.656, 10.027, 11.646], [2.442, 3.582, 10.74], [7.686, 7.851, 14.501], [9.983, 13.037, 14.438], [12.199, 14.109, 3.436], [4.015, 13.294, 10.029]]}}, "structure_relaxed_by_dft": {"cubic_cell_side_angstrom": 14.989, "positions_angstrom": {"Ge": [[10.135, 9.108, 6.444], [13.662, 2.378, 11.959], [7.819, 7.488, 7.815], [5.525, 10.749, 13.677], [5.937, 5.605, 9.243], [12.443, 7.788, 13.089], [5.743, 2.672, 13.857], [2.428, 12.158, 14.47], [2.521, 3.752, 5.375]], "In": [[12.95, 5.64, 10.267], [6.828, 2.231, 10.984], [6.391, 14.015, 0.531], [14.344, 2.699, 7.629], [8.246, 13.19, 11.931], [1.719, 5.448, 8.79]], "S": [[5.114, 1.108, 12.422], [3.092, 5.423, 6.694], [5.723, 6.857, 7.385], [14.293, 5.172, 8.134], [14.217, 6.802, 12.111], [11.985, 3.465, 10.971], [5.992, 12.967, 13.243], [6.892, 4.171, 12.64], [8.165, 9.655, 7.772], [3.306, 10.508, 13.215], [8.055, 6.264, 9.71], [9.295, 6.851, 6.301]], "Te": [[3.533, 6.327, 2.618], [14.98, 11.718, 0.164], [5.68, 3.089, 8.576], [12.228, 7.391, 0.74], [0.767, 8.032, 5.134], [0.864, 4.84, 3.557], [11.711, 2.019, 1.338], [4.792, 3.098, 4.186], [0.484, 1.656, 10.206], [2.655, 7.873, 9.892], [4.0, 12.591, 1.54], [9.029, 14.843, 3.661], [12.659, 0.117, 12.761], [10.101, 3.478, 8.225], [10.514, 12.021, 8.747], [12.444, 13.94, 9.116], [3.502, 8.768, 3.96], [3.232, 7.38, 0.076], [10.952, 5.08, 14.795], [13.622, 8.845, 8.314], [9.693, 10.413, 14.359], [2.532, 11.805, 8.361], [8.011, 3.142, 6.449], [6.761, 5.488, 1.129], [1.917, 14.236, 12.976], [5.729, 11.674, 5.353], [11.349, 7.771, 9.445], [10.144, 6.61, 12.565], [11.983, 12.311, 5.063], [4.353, 10.088, 7.369], [4.164, 0.574, 3.349], [14.476, 1.738, 0.759], [13.906, 13.944, 6.496], [6.344, 8.621, 4.221], [0.211, 12.917, 10.996], [7.671, 5.72, 3.7], [11.736, 1.403, 7.363], [11.704, 5.183, 4.911], [9.592, 13.314, 6.289], [1.771, 12.219, 4.053], [9.485, 8.832, 3.711], [1.755, 1.628, 6.592], [7.315, 1.663, 0.715], [14.988, 10.188, 11.287], [0.456, 10.717, 6.01], [3.588, 3.643, 0.027], [4.995, 14.221, 6.19], [12.487, 10.377, 12.672], [7.775, 12.507, 2.592], [2.906, 1.092, 0.734], [9.124, 0.66, 10.763], [4.334, 6.178, 11.304], [0.409, 7.368, 0.336], [10.42, 11.028, 2.435], [9.509, 3.447, 3.898], [10.378, 1.327, 13.73], [14.971, 14.323, 3.669], [6.532, 12.493, 9.421], [12.933, 7.912, 5.704], [7.19, 14.793, 7.917], [6.339, 9.481, 11.514], [13.606, 3.222, 4.628], [14.727, 3.756, 13.949], [0.218, 9.617, 1.941], [6.153, 9.808, 1.198], [8.973, 10.339, 11.582], [2.436, 3.703, 10.867], [7.859, 7.827, 0.124], [9.948, 13.286, 14.297], [11.902, 14.488, 3.031], [4.066, 13.212, 10.347]]}}, "run_times": ["melt and quench on a learned NEP in LAMMPS, and an anneal on PET-MAD-S 1.6, 6 runs (97 to 102 atoms): 949 to 1,612 s each on 4 vCPUs (AMD EPYC).", "r²SCAN+rVV10 relaxation in VASP, 6 runs (97 to 102 atoms): 1,266 to 3,472 s each on 16 vCPUs (AMD EPYC, Intel Xeon).", "a step, with no result, 4 runs: 95 to 179 s each on 16 vCPUs (AMD EPYC, Intel Xeon).", "r²SCAN+rVV10 elastic constants in VASP, 6 runs (97 to 102 atoms): 885 to 2,104 s each on 16 vCPUs (AMD EPYC, Intel Xeon).", "HSE06 levels in VASP, 4 runs (97 to 102 atoms): 213 to 320 s each on 16 vCPUs (AMD EPYC, Intel Xeon).", "r²SCAN optical spectrum in VASP, 4 runs (97 to 102 atoms): 569 to 1,205 s each on 16 vCPUs (AMD EPYC)."]}